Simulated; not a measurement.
{"formula": "CsTlBr4", "space_group": "P2_12_12_1", "property": "electronic permittivity and Born charges", "method": {"name": "HSE06 perturbation theory, with the ions held, on the structure from r²SCAN+rVV10", "program": "dft", "known_error": "In our tests of HSE06 on 19 crystals without moments, the electronic permittivity was typically 2% from the measured one, and at worst 35% too low."}, "notes": ["The indices and the reflectance, at normal incidence, hold well below the gap and above the vibrations, and the polarisability is by Clausius and Mossotti's relation. A single permittivity is a mean over directions, and the single index and the reflectance follow from the mean electronic permittivity. The principal indices are listed lowest first, and the birefringence is their spread.", "Tensors have x along a and y in the plane of a and b, and a Born tensor is that of the atom at its site's listed position, with a row for each direction of the field. An element's sites are numbered in the structure's order.", "The structure's stability wasn't tested in HSE06.", "The values leave out spin–orbit coupling.", "The remaining notes are on the crystal's structure and ground state.", "The gap of a halide in r²SCAN+rVV10 is typically 25 to 35% too narrow, by our tests."], "caution": "Some of these results are doubtful; see the notes after them.", "values": {"electronic_permittivity": 3.44, "refractive_index": 1.86, "principal_refractive_indices": [1.851, 1.853, 1.863], "birefringence": 0.013, "reflectance_below_the_gap": 0.09, "electronic_polarisability_Å3_per_formula_unit": 23.6, "electronic_permittivity_tensor": [[3.42, 0, 0], [0, 3.43, 0], [0, 0, 3.47]], "born_charges_e": [{"site": "Cs", "mean": 1.37, "tensor": [[1.39, -0.03, -0.06], [-0.06, 1.3, 0], [-0.06, 0.06, 1.4]]}, {"site": "Tl", "mean": 2.84, "tensor": [[2.78, 0.03, -0.03], [0.02, 2.87, 0.01], [-0.03, -0.07, 2.86]]}, {"site": "Br1", "mean": -1.08, "tensor": [[-1.54, 0.19, 0.19], [0.21, -0.91, -0.1], [0.1, -0.11, -0.81]]}, {"site": "Br2", "mean": -1.07, "tensor": [[-0.85, 0.37, -0.11], [0.31, -1.29, 0.36], [-0.08, 0.19, -1.06]]}, {"site": "Br3", "mean": -1.05, "tensor": [[-1.03, -0.09, 0.36], [-0.11, -0.73, 0.2], [0.35, 0.24, -1.4]]}, {"site": "Br4", "mean": -1.0, "tensor": [[-0.75, 0.02, 0], [-0.02, -1.25, 0.39], [-0.01, 0.24, -0.99]]}]}, "structure": {"cell": {"a": 6.71, "b": 7.519, "c": 17.479}, "sites": [["Cs", "4a", 0.0909, 0.0413, 0.3674], ["Tl", "4a", 0.0826, 0.033, 0.6308], ["Br", "4a", 0.042, 0.0371, 0.1575], ["Br", "4a", 0.0815, 0.3022, 0.9574], ["Br", "4a", 0.0808, 0.6046, 0.7382], ["Br", "4a", 0.0891, 0.3263, 0.5507]], "relaxed_in": "r²SCAN+rVV10", "starting_structure": "a calculated one from the Materials Project"}, "ground_state": {"method": "r²SCAN+rVV10", "program": "dft", "energy_above_hull_meV_per_atom": 4, "magnetic_order": "none"}, "notes_on_the_results": {"notes": ["Those differ slightly, which adds to the error of any difference between the runs, and can by itself fail a check.", "The field's k-mesh was a little too coarse. So HSE06's response is corrected by two thirds of the change that r²SCAN shows from that mesh to a converged one, since HSE06's electronic permittivity changed by about that share in our tests. Uncorrected, the mean electronic permittivity is 3.43."]}, "run_times": {"this_property": ["HSE06 single point (24 atoms, 9 k-points): 36 s on 16 vCPUs (AMD EPYC).", "HSE06 DFPT permittivity and Born charges with their ground state (24 atoms, 9 k-points): 21 min on 32 vCPUs (AMD EPYC).", "r²SCAN DFPT permittivity and Born charges with their ground state (24 atoms, 9 k-points): 85 s on 16 vCPUs (AMD EPYC).", "r²SCAN DFPT permittivity and Born charges with their ground state (24 atoms, 18 k-points, further k-points of its own for the field's response): 30 s on 16 vCPUs (AMD EPYC).", "Together these used 12 vCPU-hours."]}}